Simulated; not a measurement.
{"series": "Permittivity and gap: anatase TiO₂ with 1 Zn for Ti in 16 formula units, made neutral, in the lowest arrangement found, stress-free", "what_changes": "what makes it neutral", "about": "These values are gathered from the members' own records, and the series may have further members that aren't given here. A pair of members is compared in the methods that have both. The methods disagree on it if two put it in opposite orders, each by more than any stated margin, and it's otherwise too close to tell if one is within that margin. Signs are counted likewise. A percentage is null where the mean size is within the margin. Agreement between methods doesn't show that they're right.", "quantities": [{"quantity": "1000 over the mean static permittivity", "methods_and_checks": ["DFT in VASP at 0 K, in small ordered cells, from structures that the learned potential PET-MAD proposed. Each functional has its own relaxations. A ferroelectric cell's permittivity is that of one frozen domain. So a dopant or strain that makes it more polar can lower it here, and yet raise it at room temperature, by bringing the Curie point nearer. No such permittivity has a check against measurements. Of the checks against measurements that bear on such cells, r²SCAN+rVV10 passed 1 and missed 3, as the members' records say. It missed the check of changes with doping and alloying. A doped cell is one arrangement in one shape of cell, either of which can decide the sign of a change."], "members": [{"member": "1 O vacancy", "note": "By formal charges, its ions' shifts give a polarisation in µC/cm² of 2.3 in r²SCAN+rVV10, 2.9 in PBEsol and 2.8 in the LDA. Its own record lists a doubt.", "r²SCAN+rVV10": 22.9, "PBEsol": 20.4, "LDA": 25.4}, {"member": "1 W for Ti", "note": "As the cell repeats, its added Zn and W atoms form endless rows of sites under 4 Å apart. By formal charges, its ions' shifts give a polarisation in µC/cm² of 1.8 in r²SCAN+rVV10, 1.8 in PBEsol and 1.8 in the LDA.", "r²SCAN+rVV10": 21.1, "PBEsol": 18.3, "LDA": 23.4}, {"member": "1 interstitial Zn", "note": "By formal charges, its ions' shifts give a polarisation in µC/cm² of 3.2 in r²SCAN+rVV10, 3.6 in PBEsol and 3.6 in the LDA. Its own record lists a doubt.", "r²SCAN+rVV10": 12.6, "PBEsol": 12.6, "LDA": 16.8}, {"member": "2 F for O", "r²SCAN+rVV10": 22.6, "PBEsol": 20.7, "LDA": 24.6}, {"member": "2 Sb for Ti", "note": "By formal charges, its ions' shifts give a polarisation in µC/cm² of 1.7 in r²SCAN+rVV10, 1.8 in PBEsol and 1.7 in the LDA.", "r²SCAN+rVV10": 26.4, "PBEsol": 24.0, "LDA": 28.6}, {"member": "2 Ta for Ti", "note": "As the cell repeats, its added Zn and Ta atoms form endless sheets of sites under 4 Å apart.", "r²SCAN+rVV10": 22.0, "PBEsol": 19.7, "LDA": 24.2}, {"member": "2 interstitial H", "note": "By formal charges, its ions' shifts give a polarisation in µC/cm² of 1.7 in r²SCAN+rVV10, 1.5 in PBEsol and 1.5 in the LDA.", "r²SCAN+rVV10": 20.6, "PBEsol": 19.8, "LDA": 24.7}], "agreement": {"margin": 0.4, "all methods": {"on_each_member's_sign": {"agree": 7, "disagree": 0}, "on_each_pair's_order": {"agree": 16, "disagree": 2, "too_close_to_tell": 3}}, "PBEsol against r²SCAN+rVV10": {"on_each_member's_sign": {"agree": 7, "disagree": 0}, "on_each_pair's_order": {"agree": 18, "disagree": 1, "too_close_to_tell": 2}, "mean_difference": -1.81, "mean_absolute_difference_as_percent_of_the_mean_size": 8.6, "mean_absolute_difference_in_changes_between_members_as_percent_of_their_mean_size": 25.9}, "LDA against r²SCAN+rVV10": {"on_each_member's_sign": {"agree": 7, "disagree": 0}, "on_each_pair's_order": {"agree": 16, "disagree": 2, "too_close_to_tell": 3}, "mean_difference": 2.79, "mean_absolute_difference_as_percent_of_the_mean_size": 13.2, "mean_absolute_difference_in_changes_between_members_as_percent_of_their_mean_size": 22.5}}}, {"quantity": "the permittivity between fields of ±1 MV/cm along the most polarisable axis", "methods_and_checks": ["DFT in VASP at 0 K, in small ordered cells, from structures that the learned potential PET-MAD proposed. Each functional has its own relaxations. Of the checks against measurements that bear on such cells, r²SCAN+rVV10 passed none and missed 1, as the members' records say. A doped cell is one arrangement in one shape of cell, either of which can decide the sign of a change."], "members": [{"member": "1 O vacancy", "note": "Its own record lists a doubt.", "r²SCAN+rVV10": 54.5, "PBEsol": 63.0, "LDA": 48.5}, {"member": "1 W for Ti", "note": "As the cell repeats, its added Zn and W atoms form endless rows of sites under 4 Å apart.", "r²SCAN+rVV10": 65.1, "PBEsol": 72.5, "LDA": 57.5}, {"member": "1 interstitial Zn", "note": "Its own record lists a doubt.", "r²SCAN+rVV10": 80.2, "PBEsol": 91.1, "LDA": 71.7}, {"member": "2 F for O", "r²SCAN+rVV10": 53.2, "PBEsol": 58.1, "LDA": 47.9}, {"member": "2 Sb for Ti", "r²SCAN+rVV10": 44.8, "PBEsol": 49.5, "LDA": 40.8}, {"member": "2 Ta for Ti", "note": "As the cell repeats, its added Zn and Ta atoms form endless sheets of sites under 4 Å apart.", "r²SCAN+rVV10": 55.2, "PBEsol": 60.8, "LDA": 49.4}, {"member": "2 interstitial H", "r²SCAN+rVV10": 59.9, "PBEsol": 62.7, "LDA": 49.5}], "agreement": {"margin": 2.2, "all methods": {"on_each_member's_sign": {"agree": 7, "disagree": 0}, "on_each_pair's_order": {"agree": 15, "disagree": 0, "too_close_to_tell": 6}}, "PBEsol against r²SCAN+rVV10": {"on_each_member's_sign": {"agree": 7, "disagree": 0}, "on_each_pair's_order": {"agree": 16, "disagree": 0, "too_close_to_tell": 5}, "mean_difference": 6.4, "mean_absolute_difference_as_percent_of_the_mean_size": 10.9, "mean_absolute_difference_in_changes_between_members_as_percent_of_their_mean_size": 25.4}, "LDA against r²SCAN+rVV10": {"on_each_member's_sign": {"agree": 7, "disagree": 0}, "on_each_pair's_order": {"agree": 15, "disagree": 0, "too_close_to_tell": 6}, "mean_difference": -6.8, "mean_absolute_difference_as_percent_of_the_mean_size": 11.5, "mean_absolute_difference_in_changes_between_members_as_percent_of_their_mean_size": 20.2}}}, {"quantity": "the gap, in eV", "methods_and_checks": ["DFT in VASP at 0 K, in small ordered cells, from structures that the learned potential PET-MAD proposed. Each functional has its own relaxations, but for the hybrids and any G₀W₀, which are on the r²SCAN+rVV10 structures. Of the checks against measurements that bear on such cells, HSE06 passed 1 and missed none, as the members' records say. A doped cell is one arrangement in one shape of cell, either of which can decide the sign of a change."], "members": [{"member": "1 O vacancy", "note": "Its own record lists a doubt.", "r²SCAN+rVV10": 2.53, "PBEsol": 2.14, "LDA": 2.08, "HSE06": 3.73, "dielectric-dependent hybrid": 3.64}, {"member": "1 W for Ti", "note": "As the cell repeats, its added Zn and W atoms form endless rows of sites under 4 Å apart.", "r²SCAN+rVV10": 2.34, "PBEsol": 1.98, "LDA": 1.89, "HSE06": 3.56, "dielectric-dependent hybrid": 3.41}, {"member": "1 interstitial Zn", "note": "Its own record lists a doubt.", "r²SCAN+rVV10": 2.23, "PBEsol": 1.89, "LDA": 1.85, "HSE06": 3.5, "dielectric-dependent hybrid": 3.33}, {"member": "2 F for O", "r²SCAN+rVV10": 2.44, "PBEsol": 2.04, "LDA": 1.98, "HSE06": 3.64, "dielectric-dependent hybrid": 3.53}, {"member": "2 Sb for Ti", "r²SCAN+rVV10": 2.57, "PBEsol": 2.19, "LDA": 2.13, "HSE06": 3.81, "dielectric-dependent hybrid": 3.75}, {"member": "2 Ta for Ti", "note": "As the cell repeats, its added Zn and Ta atoms form endless sheets of sites under 4 Å apart.", "r²SCAN+rVV10": 2.43, "PBEsol": 2.05, "LDA": 1.96, "HSE06": 3.69, "dielectric-dependent hybrid": 3.56}, {"member": "2 interstitial H", "r²SCAN+rVV10": 2.52, "PBEsol": 2.14, "LDA": 2.09, "HSE06": 3.67, "dielectric-dependent hybrid": 3.55}], "agreement": {"margin": 0.02, "all methods": {"on_each_member's_sign": {"agree": 7, "disagree": 0}, "on_each_pair's_order": {"agree": 17, "disagree": 0, "too_close_to_tell": 4}}, "PBEsol against r²SCAN+rVV10": {"on_each_member's_sign": {"agree": 7, "disagree": 0}, "on_each_pair's_order": {"agree": 19, "disagree": 0, "too_close_to_tell": 2}, "mean_difference": -0.376, "mean_absolute_difference_as_percent_of_the_mean_size": 15.4, "mean_absolute_difference_in_changes_between_members_as_percent_of_their_mean_size": 16.1}, "LDA against r²SCAN+rVV10": {"on_each_member's_sign": {"agree": 7, "disagree": 0}, "on_each_pair's_order": {"agree": 19, "disagree": 0, "too_close_to_tell": 2}, "mean_difference": -0.44, "mean_absolute_difference_as_percent_of_the_mean_size": 18.1, "mean_absolute_difference_in_changes_between_members_as_percent_of_their_mean_size": 22.8}, "HSE06 against r²SCAN+rVV10": {"on_each_member's_sign": {"agree": 7, "disagree": 0}, "on_each_pair's_order": {"agree": 18, "disagree": 0, "too_close_to_tell": 3}, "mean_difference": 1.22, "mean_absolute_difference_as_percent_of_the_mean_size": 50.1, "mean_absolute_difference_in_changes_between_members_as_percent_of_their_mean_size": 34.9}, "dielectric-dependent hybrid against r²SCAN+rVV10": {"on_each_member's_sign": {"agree": 7, "disagree": 0}, "on_each_pair's_order": {"agree": 17, "disagree": 0, "too_close_to_tell": 4}, "mean_difference": 1.1, "mean_absolute_difference_as_percent_of_the_mean_size": 45.2, "mean_absolute_difference_in_changes_between_members_as_percent_of_their_mean_size": 39.6}}}]}